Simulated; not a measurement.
{"formula": "SrGa2TiO6", "space_group": "C2/c", "property": "spin–orbit splittings at the band edges", "method": {"name": "r²SCAN with spin–orbit coupling", "program": "dft", "known_error": "In our tests on 11 semiconductors with no atom heavier than tellurium, r²SCAN's split-off energies were typically 5% under the measured ones (in Carrier and Wei, arXiv:cond-mat/0403409), while its gaps are usually too narrow, and its spin splittings have had only one test against measurement (Sakano et al., arXiv:1205.3005)."}, "notes": ["The bands, and so the gap, were made self-consistent with spin–orbit coupling, with no atom moved.", "The crystal has an inversion, which with time reversal keeps every level twofold, so no band's spins are split.", "Coordinates of k are in the reciprocal axes of the conventional cell.", "The remaining notes are on the crystal's structure and ground state.", "In a wide-gap oxide of Ti, V, Nb, Ta, Mo or W, the gap in r²SCAN is typically 0 to 15% below the measured edge of absorption, by our tests."], "structure": {"cell": {"a": 8.935, "b": 11.203, "c": 6.217, "beta": 115.97}, "sites": [["Sr", "4e", 0, 0.1083, 0.25], ["Ga", "8f", 0.1291, 0.4249, 0.1645], ["Ti", "4e", 0, 0.8032, 0.25], ["O", "8f", 0.0945, 0.2684, 0.0414], ["O", "8f", 0.1224, 0.4471, 0.4636], ["O", "8f", 0.1312, 0.0876, 0.697]], "relaxed_in": "r²SCAN", "starting_structure": "a calculated one from the Alexandria database"}, "values": {"r²SCAN_gap_without_the_coupling_eV": 4.25, "r²SCAN_gap_with_the_coupling_eV": 4.25, "valence_top_at": "near k = (0.5, 0.5, −0.17)", "conduction_bottom_at": "Γ", "valence_spin_splitting_meV": 0, "valence_spin_splitting_coefficient_α_eV_Å": 0, "conduction_spin_splitting_meV": 0, "conduction_spin_splitting_coefficient_α_eV_Å": 0}, "ground_state": {"method": "r²SCAN", "program": "dft", "energy_above_hull_meV_per_atom": 105, "magnetic_order": "none"}, "notes_on_the_results": {"notes": ["Without the coupling, neither edge is a threefold level that lies clear of the other bands, so no split-off energy is given."]}, "run_times": {"this_property": ["r²SCAN+SOC single point with band energies (20 atoms, 36 k-points, with a search for the band edges over many further k-points): 34 s on 16 vCPUs (Intel Xeon)."]}}